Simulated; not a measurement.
{"material": "Cd(0001) on TiB(210) (FeB structure)", "family": "metal films on borides", "design": {"metal": "Cd(0001)", "substrate": "TiB(210)"}, "interface": "Cd(0001) on TiB(210) (FeB structure)", "metal_structure": "hcp", "model": "A clean film on a clean face, at 0 K. It is strained to a common cell with at least six of its atoms to a layer, and never to a smaller one or a multiple of that, even where the two lattices match, so it usually meets the face at many different sites. The work of adhesion is the work to part them, or twice the metal's surface energy if that is less. The contact angle follows from it by the Young–Dupré equation.", "method": "r²SCAN+rVV10 with PAW at 450 eV, in the DFT code. The learned potential PET-MAD searched for the face's reconstruction and the film's placing, and DFT relaxed the lowest that it found, with the ceramic's lower half held and the film's outer layers rigid. There is no dipole correction. Each material's crystal and surface energy, and an insulator's band edges, were calculated once beforehand, and aren't among this design's timed runs.", "check_against_measurements": {"summary": "The work of adhesion was compared with published wetting, mostly read at second hand (Samsonov 1973, Passerone 2006 and 2007, and others). Nearly all is of liquid drops, whose works were divided by 0.78, the median ratio of the liquids' measured tensions to the calculated surface energies. On 18 pairs, changes were 1.21 J/m² off, against 1.36 for predicting none. All 18 were calculated to wet fully, though 13 were measured at over 90°, perhaps on oxidised faces. Each value is then twice the metal's surface energy, whatever the substrate. With one disputed pair, Cu on TiB₂, the method is no better than predicting no change. The height is unchecked. Those pairs are all on TiB₂, ZrB₂ and HfB₂, so the other borides are unchecked, as are films of Sb, Bi and compounds.", "properties": {"work of adhesion": {"bar": "missed, with an error in a change of 1.21 J/m² where at most 0.45 was allowed, and 55% of signs right where 80% were needed", "least_change_taken_as_resolved": "1.3 J/m²"}}}, "known_limit": "The work to part is the strained film's, while the metal's surface energy is the unstrained one. The contact angle, the cap on the work of adhesion and any interface energy therefore mix the two, and may be biased where the strain changes the film's area by over 5%, as it does in this cell. The size of that bias wasn't calculated.", "warnings": ["To fit the cell, the film is strained by over 7% in one direction, far more than a thick film would hold. The work to part is that strained film's, while the metal's surface energy, which sets the contact angle and caps the work of adhesion, is the unstrained one."], "caution": "Some of these results are doubtful; see the notes after them.", "work_of_adhesion_J_per_m2": 0.92, "work_to_part_J_per_m2": 2.03, "work_to_part_before_sides_relax_J_per_m2": 2.27, "work_to_part_by_PET_MAD_J_per_m2": 1.77, "given_back_as_sides_relax_J_per_m2": {"film": 0.22, "ceramic": 0.03}, "contact_angle_degrees": 0, "metal_surface_energy_J_per_m2": 0.46, "ceramic_surface_energy_mean_of_both_faces_J_per_m2": 3.15, "first_layer_above_highest_ceramic_atom_angstrom": 2.11, "first_layer_to_nearest_ceramic_atom": {"Cd–B": {"least_angstrom": 2.4, "mean_angstrom": 2.67, "film_atoms": 14, "film_atoms_near_the_least": 10, "near_means_within_angstrom": 0.35}, "Cd–Ti": {"least_angstrom": 2.83, "mean_angstrom": 2.93, "film_atoms": 14, "film_atoms_near_the_least": 14, "near_means_within_angstrom": 0.35}}, "in_the_top_angstrom_of_a_cell_of_the_bare_face": "4 B and 4 Ti", "area_angstrom2": 117.6, "film_principal_strains": [0.0964, 0.0033], "angle_as_laid_between_film_shortest_in_plane_bond_and_face_shortest_repeat_degrees": 11.9, "k_mesh": [3, 2, 1], "crystals": ["TiB is indexed in Pnma, with a = 6.091 Å, b = 3.044 Å, c = 4.550 Å, as DFT relaxed it. It started from the Crystallography Open Database's entry 9008946, which PET-MAD relaxed first."], "structure_relaxed_by_PET_MAD": {"cell_angstrom": [[-8.612, 0.0, 0.0], [0.0, -13.65, 0.0], [0.0, 0.0, 28.201]], "elements": ["B", "B", "B", "B", "B", "B", "Ti", "Ti", "Ti", "Ti", "Ti", "Ti", "Ti", "Ti", "Ti", "Ti", "Ti", "Ti", "B", "B", "B", "B", "B", "B", "B", "B", "B", "B", "B", "B", "Ti", "Ti", "Ti", "Ti", "Ti", "Ti", "Ti", "Ti", "Ti", "Ti", "Ti", "Ti", "B", "B", "B", "B", "B", "B", "B", "B", "B", "B", "B", "B", "Ti", "Ti", "Ti", "Ti", "Ti", "Ti", "Ti", "Ti", "Ti", "Ti", "Ti", "Ti", "B", "B", "B", "B", "B", "B", "B", "B", "B", "B", "B", "B", "Ti", "Ti", "Ti", "Ti", "Ti", "Ti", "Ti", "Ti", "Ti", "Ti", "Ti", "Ti", "B", "B", "B", "B", "B", "B", "Cd", "Cd", "Cd", "Cd", "Cd", "Cd", "Cd", "Cd", "Cd", "Cd", "Cd", "Cd", "Cd", "Cd", "Cd", "Cd", "Cd", "Cd", "Cd", "Cd", "Cd", "Cd", "Cd", "Cd", "Cd", "Cd", "Cd", "Cd", "Cd", "Cd", "Cd", "Cd", "Cd", "Cd", "Cd", "Cd", "Cd", "Cd", "Cd", "Cd", "Cd", "Cd", "Cd", "Cd", "Cd", "Cd", "Cd", "Cd", "Cd", "Cd", "Cd", "Cd", "Cd", "Cd", "Cd", "Cd"], "positions_angstrom": [[-2.519, -7.316, 5.5], [-2.519, -2.766, 5.5], [-2.519, -11.866, 5.5], [-6.825, -8.608, 5.5], [-6.825, -4.058, 5.5], [-6.825, -13.158, 5.5], [-4.529, -8.53, 5.612], [-4.529, -3.98, 5.612], [-4.529, -13.079, 5.612], [-0.222, -7.394, 5.612], [-0.222, -2.845, 5.612], [-0.222, -11.944, 5.612], [-1.956, -5.115, 6.034], [-1.956, -0.565, 6.034], [-1.956, -9.665, 6.034], [-6.262, -6.26, 6.034], [-6.262, -1.71, 6.034], [-6.262, -10.81, 6.034], [-3.867, -6.395, 6.2], [-3.867, -1.845, 6.2], [-3.867, -10.944, 6.2], [-8.173, -4.98, 6.2], [-8.173, -0.43, 6.2], [-8.173, -9.53, 6.2], [-4.717, -7.274, 7.527], [-4.717, -2.724, 7.527], [-4.717, -11.824, 7.527], [-0.411, -8.651, 7.527], [-0.411, -4.101, 7.527], [-0.411, -13.201, 7.527], [-6.681, -8.539, 7.739], [-6.681, -3.989, 7.739], [-6.681, -13.089, 7.739], [-2.375, -7.386, 7.739], [-2.375, -2.836, 7.739], [-2.375, -11.936, 7.739], [-4.078, -5.107, 8.168], [-4.078, -0.557, 8.168], [-4.078, -9.657, 8.168], [-8.384, -6.268, 8.168], [-8.384, -1.718, 8.168], [-8.384, -10.818, 8.168], [-1.742, -5.004, 8.35], [-1.742, -0.454, 8.35], [-1.742, -9.554, 8.35], [-6.048, -6.37, 8.35], [-6.048, -1.82, 8.35], [-6.048, -10.92, 8.35], [-6.853, -7.285, 9.691], [-6.855, -2.739, 9.708], [-6.863, -11.832, 9.712], [-2.551, -8.641, 9.693], [-2.547, -4.089, 9.711], [-2.55, -13.19, 9.712], [-0.214, -8.551, 9.902], [-0.215, -4.0, 9.903], [-0.214, -13.091, 9.908], [-4.515, -7.372, 9.897], [-4.518, -2.832, 9.905], [-4.528, -11.934, 9.89], [-6.234, -5.109, 10.295], [-6.235, -0.57, 10.309], [-6.236, -9.667, 10.305], [-1.923, -6.261, 10.306], [-1.926, -1.708, 10.317], [-1.932, -10.814, 10.299], [-3.874, -5.006, 10.531], [-3.878, -0.455, 10.528], [-3.888, -9.555, 10.502], [-8.188, -6.371, 10.502], [-8.184, -1.826, 10.526], [-8.193, -10.908, 10.538], [-4.725, -8.664, 11.834], [-4.72, -4.129, 11.862], [-4.736, -13.213, 11.846], [-0.407, -7.265, 11.827], [-0.42, -2.715, 11.849], [-0.426, -11.786, 11.868], [-2.356, -8.567, 11.995], [-2.342, -4.013, 12.064], [-2.361, -13.075, 12.073], [-6.636, -7.364, 11.978], [-6.663, -2.854, 12.052], [-6.681, -11.921, 12.059], [-8.349, -5.154, 12.449], [-8.376, -0.583, 12.443], [-8.388, -9.629, 12.517], [-4.026, -6.246, 12.491], [-4.073, -1.7, 12.454], [-4.109, -10.828, 12.383], [-1.725, -6.367, 12.546], [-1.765, -1.763, 12.541], [-1.765, -10.842, 12.521], [-6.039, -5.072, 12.519], [-6.082, -0.51, 12.539], [-6.077, -9.593, 12.533], [-11.198, -11.018, 14.834], [-6.413, -10.553, 14.787], [-12.986, -8.654, 14.314], [-10.766, -14.301, 14.748], [-8.599, -12.236, 14.475], [-13.305, -12.921, 14.378], [-12.431, -17.044, 14.77], [-8.953, -16.501, 14.381], [-14.911, -15.222, 14.737], [-13.111, -19.824, 15.394], [-10.246, -19.033, 14.793], [-6.738, -18.19, 14.813], [-10.124, -21.977, 14.791], [-7.417, -21.099, 14.775], [-10.73, -12.767, 17.32], [-7.624, -11.87, 17.312], [-13.161, -10.941, 17.19], [-11.325, -15.665, 17.304], [-8.344, -14.685, 16.872], [-5.265, -13.806, 17.195], [-11.767, -18.549, 17.492], [-8.831, -17.597, 17.263], [-5.788, -16.703, 17.339], [-12.459, -21.704, 17.42], [-9.419, -20.591, 17.301], [-6.536, -19.645, 17.473], [-9.979, -9.901, 17.332], [-6.915, -22.61, 17.294], [-9.587, -11.465, 19.915], [-6.511, -10.49, 19.915], [-12.048, -9.515, 19.915], [-10.202, -14.39, 19.915], [-7.126, -13.415, 19.915], [-12.663, -12.44, 19.915], [-10.817, -17.315, 19.915], [-7.742, -16.34, 19.915], [-13.278, -15.365, 19.915], [-11.432, -20.24, 19.915], [-8.357, -19.265, 19.915], [-5.281, -18.29, 19.915], [-8.972, -22.19, 19.915], [-5.896, -21.215, 19.915], [-10.817, -12.765, 22.701], [-7.742, -11.79, 22.701], [-13.278, -10.815, 22.701], [-11.432, -15.69, 22.701], [-8.357, -14.715, 22.701], [-5.281, -13.74, 22.701], [-12.048, -18.615, 22.701], [-8.972, -17.64, 22.701], [-5.896, -16.665, 22.701], [-12.663, -21.54, 22.701], [-9.587, -20.565, 22.701], [-6.511, -19.59, 22.701], [-10.202, -9.84, 22.701], [-7.126, -22.515, 22.701]]}, "structure_relaxed_by_DFT": {"cell_angstrom": [[-8.612, 0.0, 0.0], [0.0, -13.65, 0.0], [0.0, 0.0, 28.201]], "elements": ["B", "B", "B", "B", "B", "B", "Ti", "Ti", "Ti", "Ti", "Ti", "Ti", "Ti", "Ti", "Ti", "Ti", "Ti", "Ti", "B", "B", "B", "B", "B", "B", "B", "B", "B", "B", "B", "B", "Ti", "Ti", "Ti", "Ti", "Ti", "Ti", "Ti", "Ti", "Ti", "Ti", "Ti", "Ti", "B", "B", "B", "B", "B", "B", "B", "B", "B", "B", "B", "B", "Ti", "Ti", "Ti", "Ti", "Ti", "Ti", "Ti", "Ti", "Ti", "Ti", "Ti", "Ti", "B", "B", "B", "B", "B", "B", "B", "B", "B", "B", "B", "B", "Ti", "Ti", "Ti", "Ti", "Ti", "Ti", "Ti", "Ti", "Ti", "Ti", "Ti", "Ti", "B", "B", "B", "B", "B", "B", "Cd", "Cd", "Cd", "Cd", "Cd", "Cd", "Cd", "Cd", "Cd", "Cd", "Cd", "Cd", "Cd", "Cd", "Cd", "Cd", "Cd", "Cd", "Cd", "Cd", "Cd", "Cd", "Cd", "Cd", "Cd", "Cd", "Cd", "Cd", "Cd", "Cd", "Cd", "Cd", "Cd", "Cd", "Cd", "Cd", "Cd", "Cd", "Cd", "Cd", "Cd", "Cd", "Cd", "Cd", "Cd", "Cd", "Cd", "Cd", "Cd", "Cd", "Cd", "Cd", "Cd", "Cd", "Cd", "Cd"], "positions_angstrom": [[-2.519, -7.316, 5.5], [-2.519, -2.766, 5.5], [-2.519, -11.866, 5.5], [-6.825, -8.608, 5.5], [-6.825, -4.058, 5.5], [-6.825, -13.158, 5.5], [-4.529, -8.53, 5.612], [-4.529, -3.98, 5.612], [-4.529, -13.079, 5.612], [-0.222, -7.394, 5.612], [-0.222, -2.845, 5.612], [-0.222, -11.944, 5.612], [-1.956, -5.115, 6.034], [-1.956, -0.565, 6.034], [-1.956, -9.665, 6.034], [-6.262, -6.26, 6.034], [-6.262, -1.71, 6.034], [-6.262, -10.81, 6.034], [-3.867, -6.395, 6.2], [-3.867, -1.845, 6.2], [-3.867, -10.944, 6.2], [-8.173, -4.98, 6.2], [-8.173, -0.43, 6.2], [-8.173, -9.53, 6.2], [-4.717, -7.274, 7.527], [-4.717, -2.724, 7.527], [-4.717, -11.824, 7.527], [-0.411, -8.651, 7.527], [-0.411, -4.101, 7.527], [-0.411, -13.201, 7.527], [-6.681, -8.539, 7.739], [-6.681, -3.989, 7.739], [-6.681, -13.089, 7.739], [-2.375, -7.386, 7.739], [-2.375, -2.836, 7.739], [-2.375, -11.936, 7.739], [-4.078, -5.107, 8.168], [-4.078, -0.557, 8.168], [-4.078, -9.657, 8.168], [-8.384, -6.268, 8.168], [-8.384, -1.718, 8.168], [-8.384, -10.818, 8.168], [-1.742, -5.004, 8.35], [-1.742, -0.454, 8.35], [-1.742, -9.554, 8.35], [-6.048, -6.37, 8.35], [-6.048, -1.82, 8.35], [-6.048, -10.92, 8.35], [-6.865, -7.278, 9.685], [-6.864, -2.732, 9.704], [-6.874, -11.825, 9.708], [-2.56, -8.648, 9.686], [-2.557, -4.096, 9.708], [-2.56, -13.195, 9.709], [-0.234, -8.544, 9.903], [-0.234, -3.998, 9.9], [-0.233, -13.087, 9.911], [-4.537, -7.378, 9.894], [-4.536, -2.835, 9.906], [-4.547, -11.939, 9.891], [-6.241, -5.107, 10.298], [-6.249, -0.563, 10.332], [-6.248, -9.66, 10.319], [-1.932, -6.27, 10.32], [-1.94, -1.713, 10.334], [-1.943, -10.82, 10.312], [-3.883, -5.007, 10.524], [-3.889, -0.453, 10.529], [-3.9, -9.556, 10.494], [-8.196, -6.373, 10.497], [-8.195, -1.83, 10.527], [-8.203, -10.907, 10.539], [-4.725, -8.665, 11.818], [-4.715, -4.128, 11.85], [-4.741, -13.208, 11.841], [-0.401, -7.275, 11.831], [-0.427, -2.722, 11.836], [-0.425, -11.784, 11.872], [-2.358, -8.564, 11.962], [-2.345, -4.008, 12.039], [-2.368, -13.063, 12.062], [-6.637, -7.372, 11.956], [-6.658, -2.86, 12.032], [-6.685, -11.932, 12.042], [-8.351, -5.161, 12.442], [-8.375, -0.584, 12.436], [-8.383, -9.614, 12.501], [-4.034, -6.259, 12.481], [-4.073, -1.706, 12.443], [-4.102, -10.826, 12.383], [-1.718, -6.375, 12.563], [-1.768, -1.763, 12.545], [-1.769, -10.834, 12.527], [-6.047, -5.069, 12.506], [-6.083, -0.506, 12.558], [-6.07, -9.598, 12.539], [-11.162, -10.962, 14.808], [-6.38, -10.575, 14.77], [-12.976, -8.645, 14.282], [-10.706, -14.318, 14.716], [-8.599, -12.226, 14.421], [-13.248, -12.934, 14.362], [-12.386, -17.061, 14.7], [-8.868, -16.49, 14.332], [-14.82, -15.255, 14.711], [-13.065, -19.81, 15.344], [-10.173, -18.995, 14.783], [-6.694, -18.216, 14.762], [-10.097, -21.888, 14.698], [-7.315, -21.17, 14.76], [-10.676, -12.751, 17.227], [-7.66, -11.842, 17.24], [-13.148, -10.924, 17.162], [-11.282, -15.646, 17.268], [-8.255, -14.717, 16.863], [-5.275, -13.783, 17.177], [-11.691, -18.562, 17.403], [-8.798, -17.587, 17.24], [-5.674, -16.737, 17.248], [-12.51, -21.672, 17.371], [-9.401, -20.596, 17.22], [-6.528, -19.634, 17.39], [-10.052, -9.844, 17.288], [-6.924, -22.613, 17.277], [-9.606, -11.466, 19.802], [-6.531, -10.491, 19.802], [-12.067, -9.516, 19.802], [-10.222, -14.391, 19.802], [-7.146, -13.416, 19.802], [-12.682, -12.441, 19.802], [-10.837, -17.316, 19.802], [-7.761, -16.341, 19.802], [-13.298, -15.366, 19.802], [-11.452, -20.241, 19.802], [-8.376, -19.266, 19.802], [-5.3, -18.291, 19.802], [-8.991, -22.191, 19.802], [-5.916, -21.216, 19.802], [-10.837, -12.766, 22.588], [-7.761, -11.791, 22.588], [-13.298, -10.816, 22.588], [-11.452, -15.691, 22.588], [-8.376, -14.716, 22.588], [-5.3, -13.741, 22.588], [-12.067, -18.616, 22.588], [-8.991, -17.641, 22.588], [-5.916, -16.666, 22.588], [-12.682, -21.541, 22.588], [-9.606, -20.566, 22.588], [-6.531, -19.591, 22.588], [-10.222, -9.841, 22.588], [-7.146, -22.516, 22.588]]}, "work_of_adhesion_is_capped": "The calculated work to part is larger than the metal's own work of cohesion, so the work of adhesion is the latter. The work to part is the interface's, and a margin of under about 0.1 J/m² doesn't settle which would break first.", "notes_on_the_results": {"warnings": ["The first layer's atoms have moved sideways against one another by 0.7 Å in rms, so that layer has turned or rearranged under the rest of the film, and the results are for that structure. In PET-MAD this placing takes 1.77 J/m² to part, against a median of 1.70 for all 16."]}, "run_times": ["search of a film's placings with PET-MAD (152 atoms): 122 s on 16 vCPUs (AMD EPYC).", "r²SCAN+rVV10 relaxation of a slab, 5 runs (56 to 152 atoms): 49 to 666 s each on 16 vCPUs (AMD EPYC, Intel Xeon)."]}